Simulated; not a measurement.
{"formula": "K7TaAs4", "space_group": "Pmn2_1", "property": "large polarons", "method": {"name": "r²SCAN+rVV10, by Fröhlich's model and Feynman's solution of it, from the band masses, the Born charges and the vibrations at Γ, with the response to a field in r²SCAN", "program": "dft", "known_error": "In our tests on six simple semiconductors and halides, the electrons' coupling lay within 20% of the value that follows from measurements in five (listed by Devreese, arXiv:cond-mat/0004497) and was half of it in CuCl (whose measured phonon we took from memory), and holes, edges of d or f bands and compounds of Pb, Bi or Po weren't tested."}, "notes": ["Spin–orbit coupling is left out. Where an edge is made of the levels of Ta or As, other than s levels, it can change that carrier's mass severalfold, and the other values change with the mass.", "Masses are in electron masses, at the polar phonons' energy from each band edge, and α is the Fröhlich coupling. The model leaves out short-range forces, which can trap a carrier whatever its α.", "Here k is in the reciprocal vectors of the cell that is given.", "The remaining notes are on the crystal's structure and ground state.", "The gap in r²SCAN+rVV10 is typically 20 to 30% too narrow, by our tests."], "caution": "Some of these results are doubtful; see the notes after them.", "values": {"electron_frohlich_coupling": 3.21, "electron_polaron_binding_meV": 62, "electron_polaron_mass_m_e": 2.9, "hole_frohlich_coupling": null, "hole_polaron_binding_meV": null, "hole_polaron_mass_m_e": null, "mean_longitudinal_polar_phonon_meV": 18}, "structure": {"cell": {"a": 10.118, "b": 9.11, "c": 8.223}, "sites": [["K", "2a", 0, 0.0415, 0], ["K", "2a", 0, 0.3426, 0.2046], ["K", "2a", 0, 0.9104, 0.4722], ["K", "4b", 0.2088, 0.5351, 0.4918], ["K", "4b", 0.2145, 0.167, 0.6618], ["Ta", "2a", 0, 0.6782, 0.8678], ["As", "2a", 0, 0.4136, 0.7888], ["As", "2a", 0, 0.6857, 0.1687], ["As", "4b", 0.2051, 0.8107, 0.7717]], "relaxed_in": "r²SCAN+rVV10", "starting_structure": "a measured one from the Crystallography Open Database"}, "ground_state": {"method": "r²SCAN+rVV10", "program": "dft", "energy_above_hull_meV_per_atom": 0, "magnetic_order": "none"}, "notes_on_the_results": {"notes": ["ε∞ is 5.22 and ε₀ is 10.4, and 1/ε∞ − 1/ε₀, as a mean over directions, is 0.0956. The longitudinal polar modes that screen most lie between 9 and 31 meV. One mean stands for them only roughly.", "Electrons, at Γ: the conductivity mass is 1.4, and α uses ⟨√m⟩² = 1.5. Summed over the polar modes, α is 3.21, and with a mean phonon of 18 meV the length √(ħ/2mω) is 12.0 Å. The polaron is bound by 61.6 meV, and its mass is 2.9. Another valley at the zone-boundary point k = (0.5, 0.5, 0.5), 0.14 eV further from the gap, is left out.", "Holes, at the zone-boundary point k = (0, 0.5, 0): the conductivity mass is 2.0, and α uses ⟨√m⟩² = 2.9. Summed over the polar modes, α is 4.54, and with a mean phonon of 18 meV the length √(ħ/2mω) is 8.5 Å. The polaron is bound by 88.3 meV, and its mass is 13. With the band's anisotropy, the coupling is taken to add to the polaron's mass as α = 5.90 would in a round band. By direction and band, the masses run from about 1.1 to 16 or more, so one mass stands for them only roughly. The polaron's mass is unsure, since at so strong a coupling it rises steeply with any error in α, and the carrier may trap itself. None of these numbers for the holes counts as a value, since in r²SCAN+rVV10 another valley at Γ, or a flat stretch of the band, lies within 0.05 eV of their edge, and the model leaves that out.", "The stiffness against its softest strain is too small, or too uncertain, to tell whether the structure is mechanically stable."]}, "run_times": {"this_property": ["r²SCAN+rVV10 finite-difference Γ-point phonons with their ground state (24 atoms, 24 k-points): 13 min on 16 vCPUs (Intel Xeon).", "r²SCAN DFPT permittivity and Born charges with their ground state (24 atoms, 24 k-points, further k-points of its own for the field's response): 69 s on 16 vCPUs (Intel Xeon).", "r²SCAN+rVV10 single point with band energies, 7 runs (24 atoms, 3×3×3 k-mesh): from 13 s (bands at 4 k-points) to 72 s (bands at 56 k-points) on 16 vCPUs (Intel Xeon), summing to 3.9 min.", "Together these used 4.8 vCPU-hours."]}}